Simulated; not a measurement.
{"formula": "Hg2ZnTe3", "space_group": "Cc", "property": "point defect", "of": {"defect": "interstitial H"}, "method": {"name": "DD-RSH-CAM supercell at one k-point, with the atoms held where r²SCAN+rVV10 left them after a search in PBEsol, and corrected for its size", "program": "VASP 6.6.1, with our DFT code for the band gap and the permittivities, and pydefect 0.10.1 for the correction", "known_error": "Hydrogen's levels were 0.13 eV from measured ones on average in eight semiconductors."}, "notes": ["Charges from +1 to −1 were calculated, in a supercell of 48 atoms whose images lie 11.9 Å apart. There, at one mean-value k-point, away from Γ, VASP relaxed eleven defect structures with PBEsol, and then, with r²SCAN+rVV10, the best at each charge that the defect held. A relaxation stops, often at its first step in the second functional, once it is predicted to gain under 4 meV more in the first or 8 meV in the second, and that gain is counted. One that runs out of steps may have up to 50 meV left. The size correction (after Kumagai and Oba) uses a static permittivity of 16.3 to 16.6 by axis, from our DFT code's perturbation theory with r²SCAN. That functional gives this crystal a direct gap of only 0.23 eV, so the permittivity is a rough one, from a coarse k-mesh that avoids the points of high symmetry.", "A shallow level's depth isn't the hybrid's own, since the model takes its mass and permittivity from the study in r²SCAN.", "The remaining notes are on the crystal's structure and ground state.", "With spin–orbit coupling a gap in r²SCAN+rVV10 is usually too narrow, so it needn't be nearer the real one than the gap without."], "caution": "Some of these results are doubtful; see the notes after them.", "structure": {"cell": {"a": 7.79, "b": 13.539, "c": 7.785, "beta": 109.25}, "sites": [["Hg", "4a", 0, 0.0847, 0], ["Hg", "4a", 0.0037, 0.2551, 0.4996], ["Zn", "4a", 0.0009, 0.42, 0.9984], ["Te", "4a", 0.1163, 0.4261, 0.3588], ["Te", "4a", 0.1212, 0.2603, 0.8824], ["Te", "4a", 0.1428, 0.0846, 0.3833]], "relaxed_in": "r²SCAN+rVV10", "starting_structure": "a calculated one from the Alexandria database"}, "values": {"host_band_gap_eV": 0.89, "stable_charges": [1, 0], "transition_levels": [{"charges": "+1/0", "above_valence_band_eV": 0.89, "below_conduction_band_eV": 0.0, "kind": "shallow donor"}]}, "ground_state": {"method": "r²SCAN+rVV10", "program": "our DFT code", "energy_above_hull_meV_per_atom": 5, "magnetic_order": "none"}, "notes_on_the_results": {"notes": ["Those differ slightly, which adds to the error of any difference between the runs, and can by itself fail a check.", "VASP then ran DD-RSH-CAM on three of the defect's structures and on the perfect cell, with the atoms held. Those are the states that were stable in r²SCAN or might become so, and the hybrid hasn't tested any other charge. The valence-band top is the perfect cell's highest level, moved by r²SCAN's step from its k-point to the true top, and the gap of 0.9 eV is DD-RSH-CAM's by our DFT code. Spin–orbit coupling is left out, and may narrow that gap by up to a few tenths of an eV. DD-RSH-CAM's share of exact exchange falls from 100% at short range to 8% at long range, which is the inverse of the crystal's electronic permittivity, and is half way between at 0.4 Å.", "As the Fermi level rises through the gap, the defect's charge goes from +1 to 0. (+1/0) is shallow: no deeper state of its electron was found, and a hydrogen-like model with a calculated band mass of 0.057 free-electron masses binds it by under 0.01 eV. No negative state was found to be stable in the gap (though the crossing (+1/−1) lies only 0.22 eV inside the conduction band).", "Counting from the valence-band top, the study from r²SCAN+rVV10's energies, in HSE06's gap of 0.7 eV, has (+1/0) shallow, under 0.01 eV from the conduction-band bottom by a hydrogen-like model.", "At a charge of +1, it has 1 Te at 1.69 Å.", "Only its likeliest places were calculated, so a lower one may have been missed. With so narrow a gap in r²SCAN the bands are far from parabolic, so the band mass is rough, and so is a shallow level's depth. Only the nearest neighbours are listed, so longer bonds may be left out.", "The remaining notes are on the crystal's structure and ground state.", "In r²SCAN+rVV10, a gap as narrow as this crystal's is often half the real one, or less."]}, "run_times": {"this_property": ["Our DFT code, r²SCAN DFPT permittivity and Born charges with their ground state (12 atoms, 108 k-points, 240-point k-mesh for the density and further k-points of its own for the field's response): 4.3 min on 16 vCPUs (AMD EPYC).", "Our DFT code, RPA@r²SCAN dielectric matrix at one q-point with its ground state (12 atoms, 1 k-point, 1,617 empty bands, 150 eV screening cutoff): 25 s on 16 vCPUs (AMD EPYC).", "Our DFT code, DD-RSH-CAM single point (12 atoms, 36 k-points): 4.1 min on 16 vCPUs (AMD EPYC).", "Our DFT code, DD-RSH-CAM's screened stand-in single point with band energies (12 atoms, 36 k-points, bands at 5 k-points): 5.8 min on 16 vCPUs (AMD EPYC).", "Our DFT code, r²SCAN single point, 2 runs (12 atoms): 32 s (3×3×3 k-mesh) and 72 s (108 k-points) on 4 vCPUs (Intel Xeon).", "Our DFT code, r²SCAN single point with band energies, 4 runs (12 atoms): from 21 s (60 k-points, bands at 4 k-points) to 75 s (4×4×4 k-mesh, bands at 94 k-points) on 4 vCPUs, summing to 2.6 min.", "Our DFT code, HSE06 single point (12 atoms, 36 k-points): 1.7 min on 16 vCPUs (AMD EPYC).", "Our DFT code, HSE06 single point with band energies (12 atoms, 36 k-points, bands at 5 k-points): 4.6 min on 16 vCPUs (Intel Xeon).", "Our DFT code, r²SCAN DFPT permittivity and Born charges with their ground state (12 atoms, 3×3×3 k-mesh): 14 min on 4 vCPUs (AMD EPYC 9R45).", "Our DFT code, r²SCAN DFPT Γ-point phonons with their ground state (12 atoms, 3×3×3 k-mesh): 3.7 min on one H100 GPU.", "pydefect, finite-size charge corrections, 14 runs: 2 s each on 4 vCPUs, summing to 28 s.", "Its runs, timed or not, include those on the perfect crystal, and the semilocal search for the defect's structures."]}}